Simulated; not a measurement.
{"formula": "Li5Ce3S8", "space_group": "R-3m", "property": "plasma frequency and Fermi velocity", "method": {"name": "r²SCAN", "program": "The DFT code and BoltzTraP2 26.3.1", "known_error": "In our tests on 28 metals, its plasma frequencies missed the measured ones by 13% in the median and were mostly too high, most of all in the magnets Fe and FeSn, at 1.7 and 2.6 times the measured."}, "notes": ["BoltzTraP2 interpolated the bands from 189 irreducible k-points. The sums over the Fermi surface are at 300 K, without spin–orbit coupling. The plasma frequency is Drude's, unscreened. All electrons are taken to have one mean free path λ, which isn't calculated. Correlations that make electrons heavier are left out.", "These are the figures of the magnetic order that is given, and can change much with that order.", "Where Ce's 4f states lie at the Fermi level, their correlation can make the real velocity and plasma frequency far lower.", "The remaining notes are on the crystal's structure and ground state.", "r²SCAN leaves the 4f electron of trivalent Ce at the Fermi level, which can make an insulator a metal. A partly filled 4f shell has several states in r²SCAN, and a calculation can end in one that is up to 0.1 eV per atom above the lowest.", "r²SCAN can give a metal moments that are too large, or that the real one lacks, and can choose the wrong order."], "caution": "Some of these results are doubtful; see the notes after them.", "structure": {"cell": {"a": 7.926, "c": 18.348}, "sites": [["Li", "3a", 0, 0, 0], ["Li", "3b", 0, 0, 0.5], ["Li", "9d", 0.5, 0, 0.5], ["Ce", "9e", 0.5, 0, 0], ["S", "6c", 0, 0, 0.2463], ["S", "18h", 0.1647, 0.8353, 0.5842]], "relaxed_in": "r²SCAN", "starting_structure": "a calculated one from the Alexandria database"}, "values": {"plasma_frequency_eV": 0.19, "rms_fermi_velocity_1e5_m_per_s": 0.17, "resistivity_times_mean_free_path_1e-16_ohm_m2": 263, "lowest_plasma_frequency_eV": 0.03, "highest_plasma_frequency_eV": 0.23, "resistivity_times_mean_free_path_along_best_axis_1e-16_ohm_m2": 177, "resistivity_times_mean_free_path_along_worst_axis_1e-16_ohm_m2": null, "spin_polarisation_of_current_percent": 100}, "ground_state": {"method": "r²SCAN", "program": "dft", "energy_above_hull_meV_per_atom": 39, "magnetic_order": "ferromagnetic", "kind_of_order_is_decided_in_this_method": false}, "notes_on_the_results": {"notes": ["The plasma frequency is 0.23 eV in the ab plane and 0.03 along c, with a root mean square of 0.19.", "The resistivity times λ is 177 × 10⁻¹⁶ Ω m² in the ab plane and 6600 along c, with a harmonic mean of 263. A product of over 999 isn't given as a value, since it is only rough, and the k-mesh's noise can make it far too low.", "The mean plasma frequency is 0.19 eV for the majority spin and 0.00 eV for the minority spin, which add in squares. In these sums the two spins have 0.98 and 0.00 states per eV and atom. With one relaxation time, the current's spin polarisation is 100%, in favour of the majority spin.", "A plasma frequency under 0.2 eV may be mostly the k-mesh's noise.", "The remaining notes are on the crystal's structure and ground state.", "The magnetic order is undecided, since the lowest states are too close to rank with confidence."]}, "run_times": {"this_property": ["r²SCAN single point with band energies, 5 runs (16 atoms, 400 k-points, spin-polarised): from 16 s (bands at 32 k-points) to 85 s (bands at 320 k-points) on 16 vCPUs (Intel Xeon), summing to 4.3 min.", "BoltzTraP2, band interpolation and Boltzmann transport, 3 runs (16 atoms, 6 bands): from 3 s (32 irreducible k-points) to 4 s (77 irreducible k-points) on 4 vCPUs (AMD EPYC), summing to 10 s.", "Together these used 70 vCPU-minutes."]}}